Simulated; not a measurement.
{"formula": "W6MoCr", "space_group": "Cmmm", "property": "plasma frequency and Fermi velocity", "method": {"name": "r²SCAN", "program": "The DFT code and BoltzTraP2 26.3.1", "known_error": "In our tests on 28 metals, its plasma frequencies missed the measured ones by 13% in the median and were mostly too high, most of all in the magnets Fe and FeSn, at 1.7 and 2.6 times the measured."}, "notes": ["BoltzTraP2 interpolated the bands from 738 irreducible k-points. The sums over the Fermi surface are at 300 K, without spin–orbit coupling. The plasma frequency is Drude's, unscreened. All electrons are taken to have one mean free path λ, which isn't calculated. Correlations that make electrons heavier are left out.", "These are the figures of the magnetic order that is given, and can change much with that order.", "The remaining notes are on the crystal's structure and ground state.", "r²SCAN puts the magnetic metals Cr, Fe and Co too low in energy beside many of their compounds, so one that has been made can seem unstable, most of all where that element is among its competing phases."], "caution": "The crystal's structure or ground state is in some doubt; see the notes after the results.", "structure": {"cell": {"a": 6.266, "b": 8.87, "c": 4.431}, "sites": [["W", "4e", 0.25, 0.25, 0], ["W", "4h", 0.2538, 0, 0.5], ["W", "4j", 0, 0.2513, 0.5], ["Mo", "2a", 0, 0, 0], ["Cr", "2b", 0.5, 0, 0]], "relaxed_in": "r²SCAN", "starting_structure": "a calculated one from the Alexandria database"}, "values": {"plasma_frequency_eV": 5.89, "rms_fermi_velocity_1e5_m_per_s": 7.15, "resistivity_times_mean_free_path_1e-16_ohm_m2": 10.9, "lowest_plasma_frequency_eV": 5.76, "highest_plasma_frequency_eV": 5.96, "resistivity_times_mean_free_path_along_best_axis_1e-16_ohm_m2": 10.6, "resistivity_times_mean_free_path_along_worst_axis_1e-16_ohm_m2": 11.3, "spin_polarisation_of_current_percent": -35}, "ground_state": {"method": "r²SCAN", "program": "dft", "energy_above_hull_meV_per_atom": 72, "magnetic_order": "ferromagnetic", "kind_of_order_is_decided_in_this_method": false}, "notes_on_the_results": {"notes": ["The plasma frequency is 5.96 eV along a, 5.93 along b and 5.76 along c, with a root mean square of 5.89.", "The resistivity times λ is 10.6 × 10⁻¹⁶ Ω m² along a, 10.8 along b and 11.3 along c, with a harmonic mean of 10.9.", "The mean plasma frequency is 3.35 eV for the majority spin and 4.84 eV for the minority spin, which add in squares. In these sums the two spins have 0.19 and 0.21 states per eV and atom, with root-mean-square velocities of 5.86 and 8.17 × 10⁵ m/s. With one relaxation time, the current's spin polarisation is 35%, in favour of the minority spin.", "The remaining notes are on the crystal's structure and ground state.", "The magnetic order is undecided, since the lowest states are too close to rank with confidence. DFT often gives a metal weak moments that the real one lacks, so this one's may not be real."]}, "run_times": {"this_property": ["r²SCAN single point with band energies, 6 runs (8 atoms, 720 k-points, spin-polarised): from 18 s (bands at 115 k-points) to 31 s (bands at 320 k-points) on 16 vCPUs (AMD EPYC), summing to 2.6 min.", "BoltzTraP2, band interpolation and Boltzmann transport, 3 runs (8 atoms, 20 bands): from 20 s (115 irreducible k-points) to 30 s (283 irreducible k-points) on 4 vCPUs (AMD EPYC), summing to 75 s.", "Together these used 47 vCPU-minutes."]}}